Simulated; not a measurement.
{"formula": "Li2ZnGeO4", "space_group": "Pc", "property": "effective masses", "method": {"name": "r²SCAN without spin–orbit coupling or phonons, as the bare bands' conductivity masses, averaged over each edge's carriers at 300 K", "program": "The DFT code and BoltzTraP2 26.3.1", "known_error": "We have no test on bands as narrow as its holes', whose masses depend strongly on the functional, and whose real carriers often hop as small polarons, while in our tests the electrons' masses of 12 semiconductors were 8% off HSE06's."}, "notes": ["A carrier's mass is the harmonic mean over directions.", "The distance to the next band is the least at one k-point, among the states within 0.1 eV of the edge.", "The remaining notes are on the crystal's structure and ground state.", "The gap in r²SCAN is typically 20 to 30% too narrow, by our tests."], "values": {"electron_mass_mₑ": 0.44, "electron_masses_by_direction_mₑ": {"along a": 0.43, "along b": 0.43, "normal to the ab plane": 0.46}, "electron_density_of_states_mass_mₑ": 0.43, "effective_density_of_conduction_states_at_300_K_per_cm3": 7.1e+18, "conduction_bottom_at": "Γ", "distance_to_the_next_conduction_band_eV": 2.97, "hole_mass_mₑ": 4.1, "hole_masses_by_direction_mₑ": {"at 13° from the normal to the ab plane": 2.5, "at 13° from a": 4.4, "along b": 9.9}, "hole_density_of_states_mass_mₑ": 5.2, "effective_density_of_valence_states_at_300_K_per_cm3": 3e+20, "valence_top_at": "Γ", "distance_to_the_next_valence_band_eV": 0.01}, "structure": {"cell": {"a": 5.028, "b": 5.421, "c": 8.069, "beta": 128.33}, "sites": [["Li", "2a", 0, 0.164, 0], ["Li", "2a", 0.2512, 0.3282, 0.7515], ["Zn", "2a", 0.7462, 0.3343, 0.2477], ["Ge", "2a", 0.4946, 0.1682, 0.5003], ["O", "2a", 0.1436, 0.1751, 0.4997], ["O", "2a", 0.3778, 0.3221, 0.2711], ["O", "2a", 0.6083, 0.1386, 0.0005], ["O", "2a", 0.8375, 0.3211, 0.7289]], "relaxed_in": "r²SCAN", "starting_structure": "a calculated one from the Materials Project"}, "ground_state": {"method": "r²SCAN", "program": "dft", "energy_above_hull_meV_per_atom": 0, "magnetic_order": "none"}, "run_times": {"this_property": ["r²SCAN single point with band energies, 5 runs (16 atoms, 54 k-points): from 13 s (bands at 149 k-points) to 22 s (bands at 320 k-points) on 16 vCPUs (AMD EPYC), summing to 84 s.", "r²SCAN single point with band energies (16 atoms, 54 k-points, bands at 22 k-points): 13 s on 4 vCPUs (AMD EPYC).", "BoltzTraP2, band interpolation and Boltzmann transport (16 atoms, 7 bands, 523 irreducible k-points): 28 s on 4 vCPUs (Intel Xeon).", "Together these used 25 vCPU-minutes."]}}